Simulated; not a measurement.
{"material": "amorphous SiO₂/largely crystalline HfO₂ with an oxide layer of 75% Ta and 25% Dy", "family": "dipole layers between amorphous silica and largely crystalline hafnia", "design": {"dopant": "Dy", "codopant": "Ta", "share": 75}, "added_cations_1e14_per_cm2": {"Dy": 1.81, "Ta": 5.44}, "method": "Learned potentials made this structure. NEP89 quenched the two films, and PET-MAD relaxed them, and then, with every mass set to 25 u, melted the middle of the stack at 5000 K, held it at 3200 K for 4.5 ps, cooled it to 1400 K in 9 ps and then to 100 K, and relaxed it. r²SCAN in our DFT code at 500 eV (PAW, Γ point, dipole correction) then relaxed it for up to 12 steps, towards 0.12 eV/Å. Atoms tagged 0 stayed where the potentials put them, and those tagged 2 moved as one body. The undoped stacks' and crystalline oxides' values were calculated beforehand in our DFT code, with the same PAW files. A threshold shift is the vacuum step of a blank, which is the same stack with a layer of HfO₂, less this stack's. The learned potential is poor for open 4f shells, so it melted Y in place of Dy, and only the DFT relaxation tells the two apart. There Dy is trivalent, with its 4f electrons held in the core, so their levels are left out of the gap.", "check_against_measurements": "This method missed its check: for six elements, differences between mean shifts were 0.32 V off, where 0.25 was allowed and predicting no change gives 0.44. That supports a large change's direction, and not its size. The other quantities are unchecked. Measured with Dy alone, in other stacks: about −0.25 V from a 1 nm cap, of which an unknown share reached the interface (Van Elshocht et al., Journal of Vacuum Science and Technology B 27, 209, 2009).", "limits": "There is no silicon channel, gate metal or fixed charge, and the layer was put at the interface by hand. The potentials have no explicit long-range electrostatics. PET-MAD's energies favour large dipoles more than r²SCAN's do, so it probably exaggerates differences between layers. The slab's free faces can set its gap. The melt's height is fixed by an assumed volume for each oxide, which the added thickness mostly repeats.", "note": "This is one small glass. Its step scatters from glass to glass by 0.6 to 1.2 V, depending on the layer, so only the mean of many is a prediction. A state's shares are as our DFT code divides it among the atoms, and another division would give other shares.", "caution": "Some of these results are doubtful; see the notes after them.", "zero_of_the_shifts": "The blank only adds HfO₂ to HfO₂, which should shift nothing, yet its vacuum step lies 0.26 ± 0.05 V from that of the stack with no layer, for an unknown cause. So the zero of these shifts is unsure by about that much, and those from the blank were mostly more negative than the measured ones. This layer's mean shift is negative from the blank and positive from the stack with no layer, so the calculation doesn't show which way it moves a threshold.", "threshold_shift_of_all_cells_V": {"mean": -0.129, "standard_error": 0.079, "cells": 127, "mean_from_the_stack_with_no_layer": 0.136}, "r2SCAN": {"vacuum_step_hafnia_less_silica_eV": -1.744, "slab_gap_eV": 4.18, "highest_filled_state_shares": {"Si": 0.04, "O": 0.94, "Hf": 0.0, "Ta": 0.0, "Dy": 0.02}, "lowest_empty_state_shares": {"Si": 0.0, "O": 0.35, "Hf": 0.23, "Ta": 0.41, "Dy": 0.02}, "threshold_shift_V": -0.173, "largest_force_left_eV_per_angstrom": 0.046, "dopants": {"Dy": {"effective_coordination_number": 5.06, "oxygen_bond_angstrom": 2.248, "share_of_its_oxygens_on_Si": 0.36, "share_of_its_oxygens_on_Hf": 0.36}, "Ta": {"effective_coordination_number": 4.99, "oxygen_bond_angstrom": 1.933, "share_of_its_oxygens_on_Si": 0.43, "share_of_its_oxygens_on_Hf": 0.39}}, "Si_O_Si_bridges": 41, "oxygens_on_one_Si": 14, "O_O_bonds": 0}, "structure_from_the_learned_potentials": {"cell_angstrom": [10.5, 10.5, 29.0], "elements": "Si Si O O Si O Si O O O O O Si O O O Si O O O O Si O O Si O O O O O Si O O O O O O Si O O Si O O O Si O O O O O O Si O Si O O O Si O Si Si O Si Si Si Si Si O Si O Si O O O O Hf O Hf O O Hf O O Hf Hf Hf O Hf Hf O Hf O O O O O O O O Hf Hf O O O Hf Hf O Hf O O O O O Hf O O Hf Hf O O O Hf O O O O O Hf O O O Hf Hf O O O O Hf Hf Hf O O O O O O O O Ta Ta O O O Ta O O Ta O O Ta Ta O O Dy O Dy O O O O", "tags": "11101100101010010100111100111001100011101110011100100000011110100000011022212222111112112111122221212221221222112112221111211121112221221121212111111111111111111111111111", "positions_angstrom": [[9.288, 8.402, 14.281], [10.004, 5.871, 12.386], [8.845, 7.441, 9.888], [8.092, 8.083, 7.474], [0.174, 2.648, 8.75], [8.305, 9.46, 13.565], [3.524, 4.917, 7.499], [3.116, 3.634, 6.555], [2.187, 9.718, 10.245], [4.098, 6.416, 5.007], [1.396, 3.264, 12.296], [0.769, 2.7, 5.578], [2.109, 9.694, 11.89], [2.774, 8.664, 5.977], [2.64, 6.227, 7.14], [7.625, 1.718, 9.518], [5.498, 5.743, 5.64], [1.026, 5.793, 11.732], [1.29, 6.825, 5.052], [4.812, 10.078, 5.571], [4.444, 8.432, 10.099], [5.276, 5.614, 11.848], [9.753, 7.295, 13.16], [4.52, 0.415, 10.347], [6.309, 0.128, 5.766], [5.06, 5.32, 7.146], [6.38, 9.008, 11.851], [3.706, 5.15, 11.615], [3.084, 4.73, 9.057], [6.863, 2.955, 7.209], [2.055, 2.389, 6.534], [5.131, 2.239, 8.772], [3.706, 9.476, 12.424], [10.346, 6.828, 7.393], [1.585, 2.335, 8.092], [8.13, 5.674, 8.487], [9.892, 4.773, 13.584], [8.898, 1.211, 10.447], [5.465, 2.726, 11.336], [6.619, 6.899, 5.583], [0.515, 1.917, 12.538], [10.145, 1.272, 9.422], [6.364, 5.927, 10.634], [3.594, 10.123, 8.006], [2.75, 7.057, 5.746], [8.823, 5.401, 11.351], [3.028, 2.581, 10.497], [8.445, 10.304, 11.068], [6.418, 1.572, 5.006], [9.166, 7.465, 5.152], [9.559, 1.988, 11.762], [3.431, 10.082, 6.4], [10.021, 4.987, 5.641], [7.791, 7.989, 5.866], [2.642, 0.963, 6.036], [6.151, 4.342, 5.032], [6.517, 0.387, 7.35], [4.863, 8.595, 11.679], [1.428, 8.429, 12.526], [3.656, 9.778, 9.57], [4.516, 2.03, 10.251], [9.66, 3.036, 7.561], [7.936, 6.032, 10.148], [9.029, 7.041, 8.313], [10.364, 6.546, 5.782], [6.956, 3.012, 5.576], [6.589, 1.735, 8.236], [8.534, 3.008, 5.179], [9.867, 3.431, 5.987], [7.502, 2.776, 14.369], [7.464, 10.087, 12.35], [7.341, 9.453, 5.313], [5.964, 7.308, 23.988], [8.356, 9.057, 21.98], [3.156, 0.307, 23.935], [5.591, 3.672, 18.828], [5.635, 2.058, 22.177], [9.773, 0.304, 22.466], [5.963, 0.308, 23.988], [3.106, 9.059, 21.978], [0.212, 3.616, 17.977], [6.991, 3.835, 20.275], [1.105, 5.558, 18.289], [2.775, 1.902, 19.956], [8.478, 2.189, 19.792], [7.107, 9.057, 23.565], [2.993, 8.169, 15.213], [5.314, 0.284, 18.471], [4.522, 7.308, 22.461], [6.03, 2.854, 16.886], [2.787, 8.986, 19.917], [10.342, 1.674, 18.344], [9.021, 6.284, 17.981], [5.635, 5.557, 22.176], [3.106, 2.059, 21.979], [0.714, 0.304, 23.991], [3.106, 5.561, 21.979], [1.604, 3.231, 16.479], [8.404, 3.809, 23.94], [8.157, 5.434, 19.82], [1.859, 5.555, 23.566], [5.963, 3.809, 23.99], [0.384, 9.056, 22.178], [9.747, 3.968, 16.105], [7.108, 5.557, 23.566], [1.859, 2.055, 23.566], [1.82, 0.363, 16.322], [7.108, 2.057, 23.566], [0.714, 3.806, 23.994], [3.154, 3.808, 23.934], [4.175, 5.494, 18.501], [1.707, 7.276, 20.045], [8.356, 2.059, 21.982], [0.252, 7.343, 18.582], [7.276, 4.88, 15.753], [3.156, 7.308, 23.937], [9.771, 7.305, 22.466], [4.522, 3.809, 22.462], [4.33, 0.228, 20.254], [9.634, 3.899, 20.288], [3.999, 2.092, 18.333], [2.687, 5.38, 19.787], [0.384, 5.556, 22.179], [5.933, 4.669, 12.966], [9.585, 7.334, 20.284], [7.069, 7.195, 20.069], [0.383, 2.056, 22.181], [10.218, 0.07, 16.886], [1.727, 3.535, 19.539], [9.499, 9.114, 18.176], [0.715, 7.305, 23.991], [1.86, 9.054, 23.565], [9.771, 3.805, 22.467], [6.628, 1.641, 19.118], [8.405, 7.308, 23.94], [8.405, 0.306, 23.938], [6.591, 9.321, 18.846], [5.488, 7.208, 18.788], [4.523, 0.309, 22.463], [8.281, 8.987, 19.857], [5.634, 9.058, 22.175], [9.062, 0.301, 20.35], [8.356, 5.56, 21.981], [1.96, 5.141, 14.531], [8.456, 7.466, 15.336], [6.088, 7.452, 16.847], [10.235, 9.273, 15.285], [6.678, 0.916, 12.786], [7.816, 2.954, 16.207], [2.143, 4.266, 10.715], [4.242, 7.399, 20.385], [4.048, 8.865, 18.265], [4.456, 0.114, 16.544], [0.607, 3.893, 14.734], [4.52, 2.404, 14.233], [4.18, 3.728, 20.364], [7.612, 6.419, 16.607], [8.633, 1.204, 16.393], [0.485, 3.855, 9.783], [2.951, 9.331, 16.576], [5.99, 2.692, 13.194], [1.587, 8.691, 17.827], [1.782, 0.204, 19.866], [2.578, 6.855, 13.318], [6.637, 5.439, 18.346], [3.485, 2.104, 16.119], [8.492, 3.495, 18.115], [1.374, 0.578, 12.286], [4.807, 7.12, 12.446], [0.343, 2.064, 14.165]]}, "structure_after_r2SCAN": {"cell_angstrom": [10.5, 10.5, 29.0], "elements": "Si Si O O Si O Si O O O O O Si O O O Si O O O O Si O O Si O O O O O Si O O O O O O Si O O Si O O O Si O O O O O O Si O Si O O O Si O Si Si O Si Si Si Si Si O Si O Si O O O O Hf O Hf O O Hf O O Hf Hf Hf O Hf Hf O Hf O O O O O O O O Hf Hf O O O Hf Hf O Hf O O O O O Hf O O Hf Hf O O O Hf O O O O O Hf O O O Hf Hf O O O O Hf Hf Hf O O O O O O O O Ta Ta O O O Ta O O Ta O O Ta Ta O O Dy O Dy O O O O", "tags": "11101100101010010100111100111001100011101110011100100000011110100000011022212222111112112111122221212221221222112112221111211121112221221121212111111111111111111111111111", "positions_angstrom": [[9.294, 8.198, 14.116], [10.016, 5.649, 12.316], [8.867, 7.379, 9.913], [8.092, 8.083, 7.474], [0.147, 2.537, 8.723], [8.442, 9.353, 13.377], [3.524, 4.917, 7.499], [3.116, 3.634, 6.555], [2.245, 9.486, 10.174], [4.098, 6.416, 5.007], [1.388, 3.034, 12.408], [0.769, 2.7, 5.578], [2.163, 9.446, 11.812], [2.774, 8.664, 5.977], [2.64, 6.227, 7.14], [7.626, 1.696, 9.507], [5.498, 5.743, 5.64], [1.051, 5.56, 11.674], [1.29, 6.825, 5.052], [4.812, 10.078, 5.571], [4.552, 8.312, 10.003], [5.318, 5.407, 11.799], [9.767, 7.095, 13.008], [4.541, 0.303, 10.328], [6.309, 0.128, 5.766], [5.06, 5.32, 7.146], [6.448, 8.743, 11.829], [3.739, 4.928, 11.594], [3.037, 4.67, 9.05], [6.863, 2.955, 7.209], [2.055, 2.389, 6.534], [5.099, 2.177, 8.733], [3.762, 9.268, 12.337], [10.346, 6.828, 7.393], [1.585, 2.335, 8.092], [8.13, 5.674, 8.487], [9.901, 4.567, 13.513], [8.901, 1.039, 10.324], [5.468, 2.642, 11.243], [6.619, 6.899, 5.583], [0.529, 1.618, 12.494], [10.111, 1.104, 9.256], [6.393, 5.779, 10.598], [3.594, 10.123, 8.006], [2.75, 7.057, 5.746], [8.855, 5.215, 11.255], [2.997, 2.421, 10.475], [8.411, 10.107, 10.842], [6.418, 1.572, 5.006], [9.166, 7.465, 5.152], [9.617, 1.714, 11.656], [3.431, 10.082, 6.4], [10.021, 4.987, 5.641], [7.791, 7.989, 5.866], [2.642, 0.963, 6.036], [6.151, 4.342, 5.032], [6.517, 0.387, 7.35], [4.923, 8.388, 11.604], [1.484, 8.176, 12.429], [3.715, 9.653, 9.53], [4.502, 1.908, 10.204], [9.66, 3.036, 7.561], [7.963, 5.954, 10.126], [9.029, 7.041, 8.313], [10.364, 6.546, 5.782], [6.956, 3.012, 5.576], [6.589, 1.735, 8.236], [8.534, 3.008, 5.179], [9.867, 3.431, 5.987], [7.616, 2.477, 14.166], [7.513, 9.894, 12.182], [7.341, 9.453, 5.313], [5.978, 6.902, 23.768], [8.37, 8.651, 21.76], [3.17, -0.099, 23.715], [5.635, 3.312, 18.595], [5.649, 1.652, 21.956], [9.787, -0.102, 22.246], [5.977, -0.098, 23.768], [3.12, 8.653, 21.758], [0.282, 3.256, 17.75], [7.029, 3.449, 20.038], [1.126, 5.176, 18.091], [2.836, 1.521, 19.733], [8.534, 1.799, 19.569], [7.121, 8.651, 23.345], [3.077, 7.836, 15.032], [5.38, -0.099, 18.271], [4.536, 6.902, 22.241], [6.131, 2.561, 16.679], [2.82, 8.595, 19.702], [10.395, 1.318, 18.174], [9.043, 5.992, 17.715], [5.649, 5.151, 21.956], [3.12, 1.653, 21.758], [0.728, -0.102, 23.771], [3.12, 5.155, 21.759], [1.676, 2.893, 16.252], [8.418, 3.402, 23.72], [8.208, 5.037, 19.573], [1.873, 5.149, 23.346], [5.977, 3.403, 23.769], [0.398, 8.65, 21.958], [9.818, 3.577, 15.891], [7.122, 5.151, 23.346], [1.873, 1.649, 23.346], [1.889, 0.028, 16.18], [7.122, 1.65, 23.346], [0.728, 3.4, 23.774], [3.168, 3.401, 23.714], [4.207, 5.099, 18.29], [1.729, 6.893, 19.837], [8.37, 1.653, 21.761], [0.293, 6.974, 18.364], [7.38, 4.577, 15.532], [3.17, 6.902, 23.717], [9.785, 6.899, 22.246], [4.536, 3.402, 22.242], [4.38, -0.147, 20.046], [9.67, 3.507, 20.098], [4.07, 1.718, 18.11], [2.727, 4.998, 19.58], [0.398, 5.149, 21.959], [5.99, 4.484, 12.926], [9.617, 6.927, 20.058], [7.105, 6.793, 19.861], [0.397, 1.65, 21.961], [10.278, -0.249, 16.725], [1.783, 3.146, 19.316], [9.572, 8.766, 17.988], [0.729, 6.899, 23.771], [1.874, 8.648, 23.345], [9.785, 3.399, 22.247], [6.702, 1.257, 18.87], [8.419, 6.902, 23.72], [8.419, -0.1, 23.718], [6.641, 8.927, 18.644], [5.529, 6.816, 18.586], [4.537, -0.097, 22.243], [8.326, 8.588, 19.64], [5.648, 8.652, 21.955], [9.093, -0.097, 20.14], [8.37, 5.154, 21.761], [2.007, 4.895, 14.416], [8.361, 7.29, 15.104], [6.046, 7.079, 16.64], [10.293, 8.956, 15.142], [6.69, 0.719, 12.558], [7.932, 2.641, 16.008], [2.142, 4.107, 10.68], [4.253, 6.982, 20.162], [4.104, 8.505, 18.076], [4.528, -0.249, 16.349], [0.703, 3.586, 14.496], [4.587, 2.147, 14.085], [4.217, 3.332, 20.149], [7.625, 6.134, 16.365], [8.671, 0.869, 16.247], [0.446, 3.642, 9.868], [3.018, 8.984, 16.403], [6.05, 2.489, 13.073], [1.659, 8.298, 17.628], [1.841, -0.176, 19.623], [2.643, 6.587, 13.214], [6.683, 5.073, 18.112], [3.531, 1.736, 15.937], [8.586, 3.191, 17.926], [1.457, 0.346, 12.195], [4.825, 6.913, 12.357], [0.279, 1.69, 14.099]]}, "notes_on_the_results": {"known_limit": "Where our DFT code holds a lanthanide's 4f shell in the core, it uses pslibrary's PAW files with an added f projector. That projector was set by agreement with VASP, so a repeat in VASP isn't wholly independent. "}, "run_times": ["melt and quench of 2 cells with the learned potential PET-MAD, 64 runs (170 atoms): 2,599 to 6,915 s each on 4 vCPUs (AMD EPYC, Intel Xeon).", "r²SCAN relaxation in our DFT code, 128 runs (170 atoms): 125 to 1,267 s each on 16 vCPUs (AMD EPYC, Intel Xeon).", "HSE06 single point in our DFT code, 4 runs (170 atoms): 543 to 1,200 s each on 16 vCPUs (AMD EPYC, Intel Xeon)."]}